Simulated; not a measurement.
{"formula": "BaGe2", "space_group": "I4_1/amd", "property": "electric field gradients and quadrupole couplings", "method": {"name": "r²SCAN", "program": "dft", "known_error": "In our tests on 74 crystals, 83 quadrupole couplings of various elements lay typically 10% from the measured ones, and within 25% four times in five, though small ones can be far off."}, "notes": ["The gradients are for atoms at rest. Vzz is the tensor's principal value of largest size. A coupling is the size of eQVzz/h, for the isotope's tabulated quadrupole moment Q (Stone, IAEA, INDC(NDS)-0833, 2021).", "The remaining notes are on the crystal's structure and ground state.", "The measured crystal that matches it was made under high pressure, and may be only metastable at normal pressure.", "A real form can lie above another if it is made at high pressure or temperature. DFT can also misrank two forms, as r²SCAN puts rutile above anatase, and hcp Co above bcc."], "caution": "Some of these results are doubtful; see the notes after them.", "values": {"sites": {"Ba": {"Vzz_1e21_V_per_m2": -1.19, "asymmetry": 0.0, "Vzz_axis": "along c", "isotope": "137Ba", "quadrupole_coupling_size_MHz": 6.77, "highest_NQR_line_MHz": 3.39}, "Ge": {"Vzz_1e21_V_per_m2": 12.3, "asymmetry": 0.86, "isotope": "73Ge", "quadrupole_coupling_size_MHz": 58.3, "highest_NQR_line_MHz": 9.1}}}, "structure": {"origin_choice": 2, "cell": {"a": 4.793, "c": 14.722}, "sites": [["Ba", "4a", 0, 0.75, 0.125], ["Ge", "8e", 0, 0.25, 0.292]], "relaxed_in": "r²SCAN", "starting_structure": "a measured one from the Crystallography Open Database"}, "ground_state": {"method": "r²SCAN", "program": "dft", "energy_above_hull_meV_per_atom": 49, "magnetic_order": "none"}, "notes_on_the_results": {"notes": ["At Ge, a coarser mesh of k-points may change the gradient by up to a quarter, or by 0.04 × 10²¹ V/m² where it is small.", "Where the asymmetry is near 1, Vzz's sign and axis say little.", "The remaining notes are on the crystal's structure and ground state.", "The crystal lies 49 meV per atom above another structure of this formula, one from the Materials Project in space group Pnma."]}, "run_times": {"this_property": ["r²SCAN single point with electric field gradients (6 atoms, 2,304 k-points): 10 s on 16 vCPUs (AMD EPYC).", "r²SCAN single point with electric field gradients (6 atoms, 1,125 k-points): 9 s on 4 vCPUs (AMD EPYC).", "Together these used 3.3 vCPU-minutes."]}}